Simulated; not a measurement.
{"formula": "LaBiCu2O2Se2", "space_group": "P4mm", "property": "refractive index and optical absorption", "method": {"name": "r²SCAN by independent particles, moved to HSE06's gap, without excitons, local fields, phonons or spin–orbit coupling", "program": "dft", "known_error": "In our tests on 54 crystals with direct gaps over 1.2 eV, it missed the refractive index measured below the gap by 3% on average, while Abbe numbers were about a quarter too high, and absorption near the edge was often only half the measured."}, "notes": ["The onsets share the error of HSE06's gap. In our tests on 56 compounds of Tl, Pb or Bi, HSE06 without spin–orbit coupling missed the measured gap by 0.5 eV on average, and was usually too wide.", "The remaining notes are on the crystal's structure and ground state.", "r²SCAN binds monovalent Cu in oxides too weakly against divalent Cu and the metal, by about 0.1 eV for each Cu atom in our test against measurement. So it makes Cu₂O unstable against CuO and Cu, though the real one is stable.", "The ground state's two gaps alone don't show whether spin–orbit coupling has inverted the bands.", "r²SCAN puts Cu's and Ag's filled d levels too high, so such a compound's gap is typically 0.6 to 1.1 eV too narrow, and can close.", "With spin–orbit coupling a gap in r²SCAN is usually too narrow, unless the bands are inverted, so it needn't be nearer the real one than the gap without."], "caution": "Some of these results are doubtful; see the notes after them.", "structure": {"cell": {"a": 3.994, "c": 8.902}, "sites": [["La", "1a", 0, 0, 0], ["Bi", "1b", 0.5, 0.5, 0.2795], ["Cu", "2c", 0.5, 0, 0.6483], ["O", "2c", 0.5, 0, 0.1498], ["Se", "1a", 0, 0, 0.4843], ["Se", "1b", 0.5, 0.5, 0.8223]], "relaxed_in": "r²SCAN", "starting_structure": "a calculated one from the Open Quantum Materials Database"}, "values": {"refractive_index_at_long_wavelengths": 3.01, "electronic_permittivity": 9.05, "refractive_index_at_589_nm": 3.25, "refractive_index_at_589_nm_by_polarisation": {"across c": 3.26, "along c": 3.24}, "birefringence_at_long_wavelengths": 0.177, "birefringence_at_589_nm": 0.018, "abbe_number": null, "onset_of_direct_absorption_at_1_per_μm_eV": 1.06, "onset_above_band_gap_eV": 0.05, "onset_of_direct_absorption_at_10_per_μm_eV": 2.46, "direct_absorption_at_589_nm_per_μm": 4.7, "efficiency_of_an_ideal_solar_cell_0.5_μm_thick_by_direct_absorption_percent": 29.4}, "ground_state": {"method": "r²SCAN", "program": "dft", "energy_above_hull_meV_per_atom": 8, "magnetic_order": "none"}, "notes_on_the_results": {"notes": ["Every transition is moved up by 0.57 eV, which makes the least direct gap 1.05 eV, as in HSE06. The band gap in HSE06 is 1.01 eV, and without phonons nothing is absorbed between the two.", "The transition across r²SCAN's least direct gap, at Z, is allowed: its Kane energy 2|p|²/m is 1.29 eV, as a mean over polarisations (1.9 across c and 0.00 along c). That is summed over the 2 transitions within about 0.03 eV of the lowest.", "Some polarisation reaches 1 per μm at 1.05 eV, and at 1.51 eV all of them do, a spread of 0.45 eV. By axis, it is first reached at 1.05 eV across c and 1.51 eV along c.", "Up to 8 eV, the mean ε₂, smoothed by 0.1 eV, has peaks of 1.9 at 1.4 eV, 7.6 at 3.1 eV, 8.8 at 3.8 eV and 11 at 6.7 eV.", "Light of 589 nm lies above the direct gap, so the index there is the real part of a complex one, which we haven't tested and which can change fast with the wavelength. The mean index rises by 0.3650 from 656 to 486 nm, for an Abbe number of 6.2, which doesn't count, since the crystal absorbs at or near those wavelengths.", "Sunlight (AM1.5G) offers 47.7 mA/cm² above the band gap of 1.01 eV, of which a film 500 nm thick on a mirror, with no reflection at its front, absorbs 44.5. With only the radiative loss of a perfect absorber with that gap, a film's efficiency would be 29.4%. That is as uncertain as the absorption near the edge.", "The shift exceeds the gap that it corrects, so the strength of the absorption near the edge is uncertain. If p, d or f levels of Bi form a band edge, spin–orbit coupling mixes them, which can shrink the spread between polarisations. r²SCAN misplaces the f levels of La, so the transitions from or to them are unreliable.", "Spin–orbit coupling, which is left out, narrows the least direct gap by 0.31 eV, and may move the onsets by as much. The absorption at 589 nm could then be much stronger. A solar cell's efficiency could be far from this one.", "Spin–orbit coupling may invert these bands, which would make this spectrum's edge false."]}, "run_times": {"this_property": ["HSE06 single point with band energies (8 atoms, 147 k-points, bands at 3 k-points): 21 s on 16 vCPUs (AMD EPYC).", "r²SCAN single point with independent-particle optics (8 atoms, 256 k-points, 128-point k-mesh for the optics, 95 bands, k·p interpolation between the k-points): 32 s on 4 vCPUs (AMD EPYC).", "r²SCAN single point with independent-particle optics (8 atoms, 256 k-points, 1 k-point for the optics, 23 empty bands): 19 s on 4 vCPUs (AMD EPYC).", "Together these used 9.0 vCPU-minutes."]}}